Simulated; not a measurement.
{"formula": "Rb6SiF12", "space_group": "R-3", "property": "magnetic ground state among collinear orders", "method": {"name": "r²SCAN", "program": "dft", "known_error": "On oxides and halides that come out as metals without a U in our tests, it told rightly whether a magnet has a net moment or is an antiferromagnet in 25 of 44, and gave moments to 32 of 38 that have no magnetic order. Its competing phases and elements may have used any of our builds. Put on one zero, their energies agreed within 0.13 meV per atom in nine of ten, but about one magnetic run in fifty ended in another state."}, "notes": ["The moments are spins alone, and a site's is that within a sphere whose radius is about 0.4 of its atom's shortest bond.", "A label such as F2 counts that element's sites, in the structure's order.", "r²SCAN can give a metal moments that are too large, or that the real one lacks, and can choose the wrong order."], "caution": "Some of these results are doubtful; see the notes after them.", "values": {"magnetic_order": "ferromagnetic", "kind_of_order_is_decided_in_this_method": false, "net_moment_μB_per_formula_unit": 2.0, "magnetisation_T": 0.059, "site_moments_μB": {"F2": 0.34}, "spin_polarisation_at_fermi_level_percent": -100, "whole_band_gap_of_the_insulating_spin_eV": 7.27, "list_of_orders": [{"order": "parallel spins", "energy_meV_per_magnetic_atom": 0}, {"order": "spins opposed in 1/3 of the F2–F2 pairs at 3.30 Å", "energy_meV_per_magnetic_atom": 2.2}, {"order": "spins opposed in 2/3 of the F2–F2 pairs at 3.30 Å", "energy_meV_per_magnetic_atom": 4.1}, {"order": "spins opposed in all of the F2–F2 pairs at 3.30 Å", "energy_meV_per_magnetic_atom": 5.7}]}, "structure": {"cell": {"a": 11.248, "c": 10.746}, "sites": [["Rb", "18f", 0.0691, 0.4862, 0.3294], ["Si", "3a", 0, 0, 0], ["F", "18f", 0.0335, 0.1375, 0.9092], ["F", "18f", 0.0717, 0.4896, 0.0724]], "relaxed_in": "r²SCAN", "starting_structure": "a calculated one from the Alexandria database"}, "ground_state": {"method": "r²SCAN", "program": "dft", "energy_above_hull_meV_per_atom": 89}, "notes_on_the_results": {"notes": ["By their coarse meshes of k-points, the list's energies can be several meV off.", "The polarisation is averaged over about 0.1 eV, and is negative since it favours the minority spin.", "The magnetic order is undecided, since the lowest states are too close to rank with confidence. One of them has opposed spins and no net moment, and the values are for another.", "This is the lowest state found from 12 collinear starts. The list's distances and energies, per magnetic atom, are from rougher runs with fewer k-points, on the structure relaxed from parallel spins. With the full k-points, and relaxed only where that promised a gain, the best other state lies 2.2 meV per magnetic atom higher. The list leaves out the state without moments, which lies at +136. The atoms that count as magnetic here are half of the F.", "The ground state's Fermi level lies less than 0.1 eV above a gap of about 1.1 eV, with 1 electron between them for every 19 atoms, and less than 0.1 eV below a gap of about 5.7 eV, with 2 holes between them for every 19 atoms. It is a half-metal, with its gap in the majority spin. The crystal's carriers and moments are those of holes in its anions' p bands. A functional without exact exchange spreads such holes too far, and so can a hybrid on the same symmetric structure. A real crystal would probably trap them, on single anions or in bonds between two, and not be a magnetic metal."]}}